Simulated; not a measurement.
{"formula": "LiAlGe", "space_group": "F-43m", "property": "point defect", "of": {"defect": "interstitial Li"}, "method": {"name": "HSE06 supercell at one k-point, with the atoms held where r²SCAN left them after a search in PBEsol, and corrected for its size", "program": "VASP 6.6.1, with our DFT code for the band gap and the permittivities, and pydefect 0.10.1 for the correction"}, "notes": ["Charges from +1 to −1 were calculated, in a supercell of 48 atoms whose images lie 10.3 Å apart. There, at one mean-value k-point, away from Γ, VASP relaxed four defect structures with PBEsol, and then, with r²SCAN, the best at each charge that the defect held. A relaxation stops, often at its first step in the second functional, once it is predicted to gain under 4 meV more in the first or 8 meV in the second, and that gain is counted. One that runs out of steps may have up to 50 meV left. The size correction (after Kumagai and Oba) uses a static permittivity of 16.9.", "Only its likeliest places were calculated, so a lower one may have been missed. Only the nearest neighbours are listed, so longer bonds may be left out.", "A shallow level's depth isn't the hybrid's own, since the model takes its mass and permittivity from the study in r²SCAN."], "caution": "Some of these results are doubtful; see the notes after them.", "structure": {"cell": {"a": 5.968}, "sites": [["Li", "4a", 0, 0, 0], ["Al", "4b", 0.5, 0.5, 0.5], ["Ge", "4c", 0.25, 0.25, 0.25]], "relaxed_in": "r²SCAN", "starting_structure": "a measured one from the Crystallography Open Database"}, "values": {"host_band_gap_eV": 0.42, "stable_charges": [1, 0], "transition_levels": [{"charges": "+1/0", "above_valence_band_eV": 0.4, "below_conduction_band_eV": 0.01, "kind": "shallow donor"}]}, "ground_state": {"method": "r²SCAN", "program": "our DFT code", "energy_above_hull_meV_per_atom": 0, "magnetic_order": "none"}, "notes_on_the_results": {"notes": ["VASP then ran HSE06 on two of the defect's structures and on the perfect cell, with the atoms held. Those are the states that were stable in r²SCAN or might become so, and the hybrid hasn't tested any other charge. The valence-band top is the perfect cell's highest level, moved by r²SCAN's step from its k-point to the true top, and the gap of 0.4 eV is HSE06's by our DFT code.", "As the Fermi level rises through the gap, the defect's charge goes from +1 to 0. (+1/0) is shallow: no deeper state of its electron was found, and a hydrogen-like model with a calculated band mass of 0.26 free-electron masses binds it by roughly 0.013 eV. No negative state was found to be stable in the gap.", "Counting from the valence-band top, the study from r²SCAN's energies, in the same gap, has (+1/0) shallow, about 0.013 eV from the conduction-band bottom by a hydrogen-like model.", "At a charge of +1, it has 4 Li at 2.67 Å, 4 Al at 2.67 Å and 6 Ge at 2.96 Å.", "In HSE06 some of the charge is in a band at a charge of 0, so that state is left out.", "These further numbers aren't settled. A state at a charge of 0 isn't counted, since some of the charge is in a band. If it is counted, then by HSE06's own states, at +1 and 0, (+1/0) lies 0.21 eV inside the conduction band. The energy of so spread an electron depends on the cell. At its one k-point, the perfect crystal's lowest empty level lies 0.53 eV above the conduction-band bottom, and the electron gains up to 0.15 eV by exchange with itself.", "The remaining notes are on the crystal's structure and ground state.", "Learned potentials relaxed some other structures of this formula and put them higher, and DFT didn't calculate them, so one may still be lower.", "In r²SCAN, a gap as narrow as this crystal's is often half the real one, or less."], "on_the_method": {"known_error": "This sort of defect wasn't checked systematically, but donors' levels deeper than 0.1 eV were 0.3 eV from measured ones on average, and anion vacancies' 0.5 eV."}}, "run_times": {"this_property": ["Our DFT code, r²SCAN single point (3 atoms, 6×6×6 k-mesh): 4 s on 4 vCPUs (AMD EPYC).", "Our DFT code, HSE06 single point with band energies (3 atoms, 7×7×7 k-mesh, bands at 2 k-points): 19 s on 16 vCPUs (AMD EPYC).", "Our DFT code, r²SCAN single point with band energies (3 atoms, 7×7×7 k-mesh, bands at 4 k-points): 5 s on 4 vCPUs (AMD EPYC).", "Our DFT code, r²SCAN DFPT Γ-point phonons, permittivity and Born charges with their ground state (3 atoms, 7×7×7 k-mesh, 10×10×10 k-mesh for the density and further k-points of its own for the field's response): 20 s on 4 vCPUs (AMD EPYC).", "pydefect, finite-size charge corrections, 5 runs: 2 s each on 4 vCPUs, summing to 10 s.", "Its runs, timed or not, include those on the perfect crystal, and the semilocal search for the defect's structures."]}}